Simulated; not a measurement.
{"series": "A molecule breaks one of a surface atom's bonds (the etchant: HF; the surface: α-quartz SiO₂(10-10) with 7.6 vicinal silanols per nm²; the site: 1; the bond: to *O (a back bond); the atom's end groups: F; the atom's bonds to the solid: 3)", "what_changes": "the proton's relay", "about": "These values are gathered from the members' own records, and the series may have further members that aren't given here. A pair of members is compared in the methods that have both. The methods disagree on it if two put it in opposite orders, each by more than any stated margin, and it's otherwise too close to tell if one is within that margin. Signs are counted likewise. A percentage is null where the mean size is within the margin. Agreement between methods doesn't show that they're right.", "quantities": [{"quantity": "the barrier from the lowest earlier minimum on the surface to the saddle, in eV"}, {"quantity": "the largest rise on the whole way from the reactants to the products, any desorption included, in eV"}, {"quantity": "the saddle's energy from the gas, in eV"}, {"quantity": "the adsorption energy, in eV", "methods_and_checks": ["Plane-wave PAW DFT on slabs in VASP 6.6.1, with no zero-point terms. A learned potential proposed the structures, r²SCAN+rVV10 converged them, and any other method is a single point on those. Where 17 saddles from the same search were set against experiments, mostly for small molecules on silicon and metals, r²SCAN+rVV10's energy from the gas was off by 0.38 eV on average (70% of their mean size), and too low in 16. Against seven measured activation energies of eliminations from silanes, halodisilanes and germanes in the gas, r²SCAN+rVV10 with zero-point terms was off by 0.18 eV on average (8%), and missed our mark on the changes between like reactions (0.28 eV off, or about 100% of their mean size). On those molecules ωB97M-V (7%) and CCSD(T) (5%) met our marks. The highest step of one atom's removal didn't predict the measured activation energies of eight whole etches of Si and SiO₂, and missed our mark. Three of those, all by halogens or their atoms, had a stage for which no path to a stable product was found, and the other five were off by 0.8 eV on average (about 80%). These checks, and any counts of repeated searches, are from calculations in our DFT code, another code. The quickest 26 of 28 steps that were searched afresh in both codes had the same sort of outcome, though in one a search found only a part of the path. Their r²SCAN+rVV10 barriers and other energies differed by a mean 0.018 eV (under 2%), and by at most 0.05 eV but for two reaction energies (0.13 and 0.28 eV), whose searches probably found different products. The other 2 weren't compared. RPBE has no dispersion term, so can put a state that dispersion binds, as it does a large adsorbed molecule, far too high. The methods' agreement is therefore also counted without it. A value “on a cluster” is a hybrid's on the slab, corrected to the named method on a cluster that is cut from it, and so isn't independent of that hybrid's."], "agreement": {"margin": 0.03, "all methods but CCSD(T) on a cluster and RPBE and ωB97M-V on a cluster": {"on_each_pair's_order": {"agree": 5, "disagree": 0, "too_close_to_tell": 1}}, "all methods": {"on_each_pair's_order": {"agree": 5, "disagree": 0, "too_close_to_tell": 1}}, "HSE06-D3(BJ) against r²SCAN+rVV10": {"on_each_pair's_order": {"agree": 5, "disagree": 0, "too_close_to_tell": 1}, "mean_difference": 0.113, "mean_absolute_difference_as_percent_of_the_mean_size": 9.1}, "rev-vdW-DF2 against r²SCAN+rVV10": {"on_each_pair's_order": {"agree": 5, "disagree": 0, "too_close_to_tell": 1}, "mean_difference": 0.095, "mean_absolute_difference_as_percent_of_the_mean_size": 7.7}, "CCSD(T) on a cluster against r²SCAN+rVV10": {"on_each_pair's_order": {"agree": 5, "disagree": 0, "too_close_to_tell": 1}, "mean_difference": 0.17, "mean_absolute_difference_as_percent_of_the_mean_size": 13.7}, "RPBE against r²SCAN+rVV10": {"on_each_pair's_order": {"agree": 5, "disagree": 0, "too_close_to_tell": 1}, "mean_difference": 0.625, "mean_absolute_difference_as_percent_of_the_mean_size": 50.4}, "ωB97M-V on a cluster against r²SCAN+rVV10": {"on_each_pair's_order": {"agree": 5, "disagree": 0, "too_close_to_tell": 1}, "mean_difference": 0.128, "mean_absolute_difference_as_percent_of_the_mean_size": 10.3}}}, {"quantity": "the reaction energy, in eV"}]}